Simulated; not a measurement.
{"formula": "KZnBe3F9", "space_group": "P-6c2", "property": "effective masses", "method": {"name": "r²SCAN without spin–orbit coupling or phonons, as the bare bands' conductivity masses, averaged over each edge's carriers at 300 K", "program": "The DFT code and BoltzTraP2 26.3.1", "known_error": "We have no test on bands as narrow as its holes', whose masses depend strongly on the functional, and whose real carriers often hop as small polarons, while in our tests the electrons' masses of 12 semiconductors were 8% off HSE06's."}, "notes": ["A carrier's mass is the harmonic mean over directions.", "The distance to the next band is the least at one k-point, among the states within 0.1 eV of the edge.", "Values are capped at 50 mₑ. A heavier mass is only rough, and the interpolation's noise can make it far too light.", "The remaining notes are on the crystal's structure and ground state.", "The gap of a halide in r²SCAN is typically 25 to 35% too narrow, by our tests."], "values": {"electron_mass_mₑ": 0.66, "electron_masses_by_direction_mₑ": {"in the ab plane": 0.66, "along c": 0.64}, "electron_density_of_states_mass_mₑ": 0.65, "effective_density_of_conduction_states_at_300_K_per_cm3": 1.3e+19, "conduction_bottom_at": "Γ", "distance_to_the_next_conduction_band_eV": 1.25, "hole_mass_mₑ": 17, "hole_masses_by_direction_mₑ": {"in the ab plane": "over 50", "along c": 5.8}, "hole_density_of_states_mass_mₑ": 26, "effective_density_of_valence_states_at_300_K_per_cm3": 3.3e+21, "valence_top_at": "K", "distance_to_the_next_valence_band_eV": 0.0}, "structure": {"cell": {"a": 6.566, "c": 9.635}, "sites": [["K", "2a", 0, 0, 0], ["Zn", "2c", "1/3", "2/3", 0], ["Be", "6k", 0.4475, 0.0555, 0.25], ["F", "6k", 0.4237, 0.2833, 0.25], ["F", "12l", 0.0822, 0.4094, 0.1182]], "relaxed_in": "r²SCAN", "starting_structure": "a measured one from the Crystallography Open Database"}, "ground_state": {"method": "r²SCAN", "program": "dft", "energy_above_hull_meV_per_atom": 0, "magnetic_order": "none"}, "notes_on_the_results": {"notes": ["Holes, whose edge lies at K: 280 mₑ in the ab plane and 5.75 along c, with a harmonic mean of 16.6. Their density-of-states mass, with all bands and valleys, is 26.0 mₑ. At the edge's own wavevector, the next band lies 0.02 eV lower. Among the states within 0.1 eV of the edge, that vertical distance falls to zero."]}, "run_times": {"this_property": ["r²SCAN single point with band energies, 5 runs (28 atoms, 48 k-points): from 10 s (bands at 24 k-points) to 59 s (bands at 320 k-points) on 16 vCPUs (AMD EPYC), summing to 2.4 min.", "BoltzTraP2, band interpolation and Boltzmann transport (28 atoms, 5 bands, 77 irreducible k-points): 4 s on 4 vCPUs (AMD EPYC).", "Together these used 38 vCPU-minutes."]}}